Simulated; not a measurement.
{"formula": "Ca5AuIn4", "space_group": "P4/mmm", "property": "plasma frequency and Fermi velocity", "method": {"name": "r²SCAN", "program": "The DFT code and BoltzTraP2 26.3.1", "known_error": "In our tests on 28 metals, its plasma frequencies missed the measured ones by 13% in the median and were mostly too high, most of all in the magnets Fe and FeSn, at 1.7 and 2.6 times the measured."}, "notes": ["BoltzTraP2 interpolated the bands from 513 irreducible k-points. The sums over the Fermi surface are at 300 K, without spin–orbit coupling. The plasma frequency is Drude's, unscreened. All electrons are taken to have one mean free path λ, which isn't calculated. Correlations that make electrons heavier are left out."], "structure": {"cell": {"a": 3.771, "c": 19.156}, "sites": [["Ca", "1a", 0, 0, 0], ["Ca", "2g", 0, 0, 0.2049], ["Ca", "2g", 0, 0, 0.4107], ["Au", "1d", 0.5, 0.5, 0.5], ["In", "2h", 0.5, 0.5, 0.1032], ["In", "2h", 0.5, 0.5, 0.306]], "relaxed_in": "r²SCAN", "starting_structure": "a calculated one from the Alexandria database"}, "values": {"plasma_frequency_eV": 5.46, "rms_fermi_velocity_1e5_m_per_s": 8.11, "resistivity_times_mean_free_path_1e-16_ohm_m2": 14.3, "lowest_plasma_frequency_eV": 4.85, "highest_plasma_frequency_eV": 5.75, "resistivity_times_mean_free_path_along_best_axis_1e-16_ohm_m2": 12.9, "resistivity_times_mean_free_path_along_worst_axis_1e-16_ohm_m2": 18.2}, "ground_state": {"method": "r²SCAN", "program": "dft", "energy_above_hull_meV_per_atom": 23, "magnetic_order": "none"}, "notes_on_the_results": {"notes": ["The plasma frequency is 5.75 eV in the ab plane and 4.85 along c, with a root mean square of 5.46. On their own k-mesh, these sums have 0.47 states per eV and atom at the Fermi level.", "The resistivity times λ is 12.9 × 10⁻¹⁶ Ω m² in the ab plane and 18.2 along c, with a harmonic mean of 14.3."]}, "run_times": {"this_property": ["r²SCAN single point with band energies (10 atoms, 162 k-points, bands at 44 k-points): 20 s on 4 vCPUs (AMD EPYC).", "r²SCAN single point with band energies, 6 runs (10 atoms, 162 k-points): from 14 s (bands at 100 k-points) to 32 s (bands at 320 k-points) on 16 vCPUs (AMD EPYC), summing to 2.4 min.", "BoltzTraP2, band interpolation and Boltzmann transport, 4 runs (10 atoms, 10 bands): from 18 s (44 irreducible k-points) to 23 s (100 irreducible k-points) on 4 vCPUs (AMD EPYC), summing to 85 s.", "Together these used 45 vCPU-minutes."]}}